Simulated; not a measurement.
{"formula": "MnCoNiSb", "space_group": "F-43m", "property": "magnetic ground state among collinear orders", "method": {"name": "r²SCAN", "program": "dft", "known_error": "On metals of V to Ni other than oxides and halides in our tests, it told rightly whether a magnet has a net moment or is an antiferromagnet in 82 of 96, made strong magnets' net moments 14% too large on average, and gave moments to 13 of 22 that have no magnetic order. Its competing phases and elements may have used any of our builds. Put on one zero, their energies agreed within 0.13 meV per atom in nine of ten, but about one magnetic run in fifty ended in another state."}, "notes": ["The moments are spins alone, and a site's is that within a sphere whose radius is about 0.4 of its atom's shortest bond.", "The values with spin–orbit coupling rest on a further run, with no atom moved and the spins started along c. All the others leave it out.", "Moments that are too large can reverse the polarisation's sign, as they do in iron.", "r²SCAN puts the magnetic metals Cr, Fe and Co too low in energy beside many of their compounds, so one that has been made can seem unstable, most of all where that element is among its competing phases.", "In our tests r²SCAN made most magnetic metals' net moments too large, a few by over half. A weak moment can be several times too large, and even a large one may not be real."], "caution": "Some of these results are doubtful; see the notes after them.", "structure": {"cell": {"a": 6.058}, "sites": [["Mn", "4a", 0, 0, 0], ["Co", "4c", 0.25, 0.25, 0.25], ["Ni", "4d", 0.75, 0.75, 0.75], ["Sb", "4b", 0.5, 0.5, 0.5]], "relaxed_in": "r²SCAN", "starting_structure": "a calculated one from the Open Quantum Materials Database"}, "values": {"magnetic_order": "ferromagnetic", "kind_of_order_is_decided_in_this_method": true, "net_moment_μB_per_formula_unit": 6.04, "magnetisation_T": 1.27, "site_moments_μB": {"Mn": 3.83, "Co": 1.61, "Ni": 0.55, "Sb": 0.05}, "spin_polarisation_at_fermi_level_percent": -52, "with_spin_orbit": {"sizes_of_spin_moments_μB": {"Mn": 3.82, "Co": 1.6, "Ni": 0.55}, "net_spin_moment_μB_per_formula_unit": 6.02}, "without_it_on_the_same_k_points": {"sizes_of_spin_moments_μB": {"Mn": 3.82, "Co": 1.61, "Ni": 0.55}, "net_spin_moment_μB_per_formula_unit": 6.02}, "list_of_orders": [{"order": "parallel spins", "energy_meV_per_magnetic_atom": 0}, {"order": "spins opposed in 1/4 of the Co–Mn pairs at 2.62 Å, half of the Co–Co pairs at 4.28 Å and 7/12 of the Co–Mn pairs at 5.02 Å", "energy_meV_per_magnetic_atom": 35}, {"order": "spins opposed in 1/4 of the Co–Mn pairs at 2.62 Å, half of the Co–Co pairs at 4.28 Å and 3/4 of the Co–Mn pairs at 5.02 Å", "energy_meV_per_magnetic_atom": 42}]}, "ground_state": {"method": "r²SCAN", "program": "dft", "energy_above_hull_meV_per_atom": 171}, "notes_on_the_results": {"notes": ["By their coarse meshes of k-points, the list's energies can be several meV off.", "The polarisation is averaged over about 0.1 eV, and is negative since it favours the minority spin.", "This is the lowest state found from ten collinear starts. The list's distances and energies, per Mn or Co or Ni atom, are from rougher runs with fewer k-points, on the structure relaxed from parallel spins. With the two compared states relaxed and with the full k-points, the best other state of short period (spins opposed in 1/4 of the Co–Mn pairs at 2.62 Å, half of Co–Co at 4.28 Å and 3/4 of Co–Mn at 5.02 Å) lies 30 meV per Mn or Co or Ni atom higher. An order that turns over less often, as with two layers up and two down, or unevenly, as with one spin in four, lies closer to parallel spins, at +26 meV per Mn or Co or Ni atom with the full k-points, but isn't counted as the best other state. The list leaves out further states, from +53 up."]}}